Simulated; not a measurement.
{"formula": "TlHfH2Cl8", "space_group": "C2/m", "property": "plasma frequency and Fermi velocity", "method": {"name": "r²SCAN+rVV10", "program": "The DFT code and BoltzTraP2 26.3.1", "known_error": "In our tests on 28 metals, its plasma frequencies missed the measured ones by 13% in the median and were mostly too high, most of all in the magnets Fe and FeSn, at 1.7 and 2.6 times the measured."}, "notes": ["BoltzTraP2 interpolated the bands from 991 irreducible k-points. The sums over the Fermi surface are at 300 K, without spin–orbit coupling. The plasma frequency is Drude's, unscreened. All electrons are taken to have one mean free path λ, which isn't calculated. Correlations that make electrons heavier are left out."], "caution": "Some of these results are doubtful; see the notes after them.", "structure": {"cell": {"a": 10.38, "b": 7.389, "c": 7.75, "beta": 93.5}, "sites": [["Tl", "2a", 0, 0, 0], ["Hf", "2c", 0, 0, 0.5], ["H", "4i", 0.2673, 0, 0.7962], ["Cl", "4i", 0.234, 0, 0.5275], ["Cl", "4i", 0.2837, 0, 0.9676], ["Cl", "8j", 0.0023, 0.2379, 0.2771]], "relaxed_in": "r²SCAN+rVV10", "starting_structure": "a calculated one from the Alexandria database"}, "values": {"plasma_frequency_eV": 1.78, "rms_fermi_velocity_1e5_m_per_s": 4.79, "resistivity_times_mean_free_path_1e-16_ohm_m2": 73.9, "lowest_plasma_frequency_eV": 0.1, "highest_plasma_frequency_eV": 3.08, "resistivity_times_mean_free_path_along_best_axis_1e-16_ohm_m2": 24.8, "resistivity_times_mean_free_path_along_worst_axis_1e-16_ohm_m2": null}, "ground_state": {"method": "r²SCAN+rVV10", "program": "dft", "energy_above_hull_meV_per_atom": 64, "magnetic_order": "none"}, "notes_on_the_results": {"notes": ["The plasma frequency is 3.08 eV along c, 0.19 along b and 0.10 normal to the bc plane, with a root mean square of 1.78. On their own k-mesh, these sums have 0.13 states per eV and atom at the Fermi level.", "The resistivity times λ is 24.8 × 10⁻¹⁶ Ω m² along c, 6800 along b and 24000 normal to the bc plane, with a harmonic mean of 73.9. A product of over 999 isn't given as a value, since it is only rough, and the k-mesh's noise can make it far too low.", "A plasma frequency under 0.2 eV may be mostly the k-mesh's noise.", "Its free electrons move almost only along one direction. Such a metal often opens a gap by a Peierls distortion, which needs a larger cell or less symmetry than the relaxation allows.", "The remaining notes are on the crystal's structure and ground state.", "The crystal's relaxation moved far from the starting structure.", "The crystal's relaxation began in space group P-1 with 12 atoms in the primitive cell, and ended within 0.03 Å of the higher symmetry of space group C2/m.", "The ground state's Fermi level lies about 0.5 eV above a gap of about 0.5 eV, with 1 electron between them for every 12 atoms, and about 0.5 eV below a gap of about 2.8 eV, with 1 hole between them for every 12 atoms.", "In our runs, under 1% of the halogen-rich crystals that began from a measured structure were metals without moments. So the real crystal may distort, split its valences or take moments, and have a gap, though HSE06 seldom opened one in such a metal's own structure."]}, "run_times": {"this_property": ["r²SCAN+rVV10 single point with band energies, 5 runs (12 atoms, 144 k-points): from 14 s (bands at 141 k-points) to 39 s (bands at 991 k-points) on 16 vCPUs (Intel Xeon), summing to 1.9 min.", "BoltzTraP2, band interpolation and Boltzmann transport, 3 runs (12 atoms, 1 band): from 2 s (141 irreducible k-points) to 6 s (991 irreducible k-points) on 4 vCPUs (Intel Xeon), summing to 11 s.", "Together these used 31 vCPU-minutes."]}}